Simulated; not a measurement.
{"formula": "ZrMoGe", "space_group": "Pnma", "property": "surface energy and work function", "of": {"face": "(1 0 1)", "termination": "ZrGe, with Zr at 0.54 Å beneath it as cut"}, "method": {"name": "r²SCAN on a slab", "program": "dft", "known_error": "In our r²SCAN tests, work functions were 0.2 eV too low on average and up to 0.7 (37 faces of 16 crystals), and five elements' mean surface energies within 21% of measurement; compounds' are untested."}, "notes": ["The surface stress is rough: in our test on one face of a metal, it went from 0.8 to 1.9 N/m with the mesh and the thickness.", "The cut breaks 15.4 Zr–Ge (2.77 to 2.92 Å), 15.4 Zr–Mo (3.03 to 3.51 Å), 10.3 Zr–Zr (3.39 Å) and 5.1 Mo–Ge (2.66 Å) bonds per nm², for the two new faces together.", "The slab is bare and stoichiometric. A learned potential (PET-OMat) chose its cut and starting positions, from which r²SCAN relaxed it. A reconstruction may have been missed, and no other thickness was tried."], "values": {"surface_energy_J_per_m2": 2.13, "work_function_eV": 3.67, "tensile_surface_stress_averaged_over_directions_N_per_m": 0.7, "outer_atoms_move_out_from_slab_middle_A": {"Zr": -0.2, "Ge": 0.04}}, "structure": {"cell": {"a": 7.028, "b": 3.574, "c": 8.343}, "sites": [["Zr", "4c", 0.0485, 0.25, 0.1676], ["Mo", "4c", 0.1277, 0.25, 0.5598], ["Ge", "4c", 0.2509, 0.25, 0.8615]], "relaxed_in": "r²SCAN", "starting_structure": "a calculated one from the Materials Project", "slab": {"atoms": 24, "thickness_A": 10.8, "surface_cell": {"a": 3.57, "b": 10.91, "gamma": 90.0}}}, "ground_state": {"method": "r²SCAN", "program": "dft", "energy_above_hull_meV_per_atom": 0, "magnetic_order": "none"}, "run_times": {"this_property": ["The learned potential PET-OMat, first guess at the structure, which DFT may not use (12 atoms): 9 s on 4 vCPUs (Intel Xeon).", "The learned potential PET-OMat, screening and relaxations of candidate slabs, 3 runs (at most 112 atoms): from 33 s (1 face) to 3.8 min (14 faces) on 16 vCPUs (AMD EPYC), summing to 5.1 min.", "r²SCAN relaxation in a fixed cell (60 atoms, 20 k-points, cell with vacuum, 6 steps): 6 s on one H100 GPU.", "r²SCAN relaxation in a fixed cell, 2 runs (24 atoms, cell with vacuum, 5 steps): 2.8 min (44 k-points) and 4.5 min (66 k-points) on 4 vCPUs (Intel Xeon).", "r²SCAN single point, 2 runs (cell with vacuum): 52 s (24 atoms, 80 k-points) and 2.2 min (60 atoms, 42 k-points) on 16 vCPUs (Intel Xeon).", "r²SCAN single point, 4 runs: from 53 s (12 atoms, 1,040 k-points) to 8.5 min (24 atoms, 128 k-points, cell with vacuum) on 4 vCPUs (Intel Xeon), summing to 12 min.", "Together these used 3.5 vCPU-hours and 6 s of an H100.", "These runs were for 3 cuts of its faces together."]}}